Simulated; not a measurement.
{"formula": "K3PaSn2S6", "space_group": "C2/m", "property": "point defect", "of": {"defect": "Sn on K's site", "site": ["K", "4g", 0, 0.3246, 0]}, "method": {"name": "HSE06 supercell at one k-point, with the atoms held where r²SCAN+rVV10 left them after a search in PBEsol, and corrected for its size", "program": "VASP 6.6.1, with our DFT code for the band gap and the permittivities, and pydefect 0.10.1 for the correction"}, "notes": ["Charges from +3 to +1 were calculated, in a supercell of 48 atoms whose images lie 11.2 Å apart. There, at one mean-value k-point, away from Γ, VASP relaxed eleven defect structures with PBEsol, and then, with r²SCAN+rVV10, the best at each charge that the defect held. A relaxation stops, often at its first step in the second functional, once it is predicted to gain under 4 meV more in the first or 8 meV in the second, and that gain is counted. One that runs out of steps may have up to 50 meV left. The size correction (after Kumagai and Oba) uses a static permittivity of 7 to 42 by axis. Of two sites it is on the one that is lowest at a charge of +3, by 0.17 eV in PBEsol. Its other charges were started only there, and on another site its levels may differ.", "Only the nearest neighbours are listed, so longer bonds may be left out.", "The remaining notes are on the crystal's structure and ground state.", "Few compounds of Pa have been made, so a missing competing phase is likelier than usual.", "The gap in r²SCAN+rVV10 is typically 20 to 30% too narrow, by our tests.", "With spin–orbit coupling a gap in r²SCAN+rVV10 is usually too narrow, so it needn't be nearer the real one than the gap without."], "caution": "Some of these results are doubtful; see the notes after them.", "values": {"host_band_gap_eV": 2.06, "stable_charges": [1, 0], "further_charges_may_be_stable": true, "transition_levels": [{"charges": "+1/0", "above_valence_band_eV": 1.25, "below_conduction_band_eV": 0.81}]}, "structure": {"cell": {"a": 7.24, "b": 12.52, "c": 7.479, "beta": 108.74}, "sites": [["K", "2a", 0, 0, 0], ["K", "4g", 0, 0.3246, 0], ["Pa", "2d", 0, 0.5, 0.5], ["Sn", "4h", 0, 0.1653, 0.5], ["S", "4i", 0.2609, 0, 0.7071], ["S", "8j", 0.2228, 0.3454, 0.7049]], "relaxed_in": "r²SCAN+rVV10", "starting_structure": "a calculated one from the Alexandria database"}, "ground_state": {"method": "r²SCAN+rVV10", "program": "our DFT code", "energy_above_hull_meV_per_atom": 0, "magnetic_order": "none"}, "notes_on_the_results": {"notes": ["VASP then ran HSE06 on two of the defect's structures and on the perfect cell, with the atoms held. Those are the states that were stable in r²SCAN or might become so, and the hybrid hasn't tested any other charge. The valence-band top is the perfect cell's highest level, moved by r²SCAN's step from its k-point to the true top, and the gap of 2.1 eV is HSE06's by our DFT code. These values leave out spin–orbit coupling, which narrows the ground state's gap by 0.16 eV.", "As the Fermi level rises through the gap, the defect's charge goes from +1 to 0. (+1/0) lies 1.25 eV above the valence-band top and 0.81 eV below the conduction-band bottom. No negative state was found to be stable in the gap (but no starting structure put a second electron into the first one's distortion).", "Counting from the valence-band top, the study from r²SCAN+rVV10's energies, in the same gap, has (+1/0) at 1.50 eV. That study's energy at a charge of 0 isn't plain r²SCAN's, whose self-interaction tends to spread a carrier. The trapped electron's energy is taken from its orbital, as calculated in the same structure without that carrier.", "At a charge of +1, it has 5 S at 2.67 to 3.45 Å, where K had 6 S at 3.14 to 3.25 Å (of which 1 S is now 3.49 Å away), and lies 0.3 Å off the site. At a charge of 0, with one unpaired electron and 93% of the atoms' spin on one Pa, it has 4 S at 2.64 to 2.96 Å, where K had 6 S at 3.14 to 3.25 Å (of which 2 S are now 3.48 Å away), and lies 0.3 Å off the site.", "With self-interaction taken out, the study in r²SCAN traps an electron 0.56 eV from the conduction-band bottom, at a charge of 0. Methods can differ by half an eV or more on such a carrier, even on one structure.", "Much of the conduction-band bottom lies on Pa, whose 5f levels r²SCAN+rVV10 misplaces, so the defect's levels are less sure than usual. No run was made at a negative charge, since the search stops where PBEsol shows no level of the defect's own for more electrons, so such a state isn't ruled out."], "on_the_method": {"known_error": "This sort of defect wasn't checked systematically, but donors' levels deeper than 0.1 eV were 0.3 eV from measured ones on average, and anion vacancies' 0.5 eV."}}, "run_times": {"this_property": ["Our DFT code, r²SCAN single point, 2 runs (12 atoms): 7 s (30 k-points) and 18 s (5×5×5 k-mesh) on 4 vCPUs (AMD EPYC).", "Our DFT code, r²SCAN single point with band energies, 2 runs (12 atoms, 30 k-points): 7 s (bands at 56 k-points) and 9 s (bands at 77 k-points) on 16 vCPUs (AMD EPYC).", "Our DFT code, r²SCAN single point with band energies (12 atoms, 63 k-points, bands at 4 k-points): 15 s on 4 vCPUs (AMD EPYC).", "Our DFT code, HSE06 single point with band energies (12 atoms, 60 k-points, bands at 4 k-points): 3.3 min on 16 vCPUs (Intel Xeon).", "Our DFT code, r²SCAN DFPT Γ-point phonons, permittivity and Born charges with their ground state (12 atoms, 84 k-points, 128-point k-mesh for the field's response in a reduced basis, 1,152-point k-mesh for the sum of the electric susceptibility): 14 min on 16 vCPUs (AMD EPYC).", "pydefect, finite-size charge corrections, 17 runs: 2 to 3 s each on 4 vCPUs, summing to 39 s.", "Its runs, timed or not, include those on the perfect crystal, and the semilocal search for the defect's structures."]}}